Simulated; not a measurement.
{"what": "The least recoil energy that knocks N off a surface, as in sputtering and in the ion step of plasma atomic layer etching", "surface": "bare Cu(111), then modified (added N: 1 in the cell, or 1.5 per nm²)", "kick": "It's given to the N atom, along the outward normal.", "series": "Other records change the material, its ending, the modifier, its coverage, the kicked atoms or the angle.", "method": "Born–Oppenheimer molecular dynamics in plane-wave PAW DFT, with r²SCAN in VASP, a cutoff of 400 eV and no dipole correction. It has a shifted 2×2 mesh, Gaussian smearing of 0.2 eV, whose free energy it follows, and the PAW files Cu and N.", "search": "The kicked atoms are given one common velocity, and the rest start still, at 0 K. Velocity Verlet moves them on VASP's forces, with no thermostat and a time step that keeps each move under about 0.1 Å. As bonds stretch, the electrons are solved again from spin-polarised starts, and a lower state is taken. A trial near the threshold then goes back to about where that state became the lower. The energy that it still gains is added to the outward motion of the kicked atoms and their ligands. A trial ends once the leading atom has turned back, or has come clear, with whatever it carries, by 2.5 Å more than the covalent radii's sum and at least 4 Å, or by 0.8 Å less once it's over the whole slab and pulled by under 0.2 eV/Å. One that does neither in 1.6 ps or 700 steps, or that nears the slab's next image, counts as not leaving. One that is clear counts as leaving if it has energy to spare. That is its kinetic energy along the normal, less the binding that remains and the numerical drift of the total energy, of which a hot molecule, or one with atoms that weren't kicked, is charged only its rise's share. The binding comes from the slab and the fragment calculated apart, each neutral and as it stands. Kicks are tried until one that takes it off and one that doesn't lie within 6%. That assumes that a stronger kick never does less, which can fail where the atom runs into others or can take them with it. Where that seemed likely, a weaker kick was tried too.", "limits": "This is one site and one direction, and counts only the first flight. What leaves is taken to be neutral, and the electrons stay in their lowest state that was found. Their total spin is free to change, which a real flight may be too quick for, and would then cost more. There are no vibrations, which would spread the threshold, and no spin–orbit coupling, which would lower it for a heavy open-shell atom. It isn't the ion energy at which sputtering begins, since an ion passes on only part of its energy, and that has to be turned outwards.", "check_against_measurements": "Three thresholds in r²SCAN were checked against electron-beam damage. A threshold's largest part is the energy to free an atom, which was checked by 24 elements' cohesive energies, without zero-point or spin–orbit terms. In r²SCAN those are a mean of 0.36 eV (6%) off, and the differences between elements 0.51 eV (25%), of which 94% have the right sign. The three thresholds meet the marks that were set beforehand, but those differences miss theirs, of 20%, so a comparison between elemental solids is rough. Its bonds to other elements weren't checked.", "slab": "Cu₆₀N, over 66 Å². The slab was cut from the bulk crystal, with 5 atomic layers. The lowest 2 are held at the bulk's places. The modified layer is the lowest, in r²SCAN+rVV10 in our DFT code, of those that learned potentials proposed after 5,487 trial structures. A plasma leaves a layer that is less ordered, and often thicker. Its lattice is r²SCAN+rVV10's, from our DFT code. Its free atoms were relaxed in r²SCAN in VASP, to a largest force of 0.04 eV/Å.", "threshold_in_r²SCAN": {"eV": 3.69, "between_eV": [3.589, 3.786], "found": "as the middle of those two kicks, to within 2.7%", "the_N_leaves_just_above_it_as": "N", "ratio_to_the_frozen_removal_energy": 1.04}, "the_kicked_atoms": {"about": "In r²SCAN, before the kick. Bonds are judged by distance, up to 1.25 times the covalent radii's sum, but none is counted between a compound's cations, and only one for an H on a non-metal. Bader's charges scatter by about 0.1 e between like atoms.", "kicked_mass_Da": 14.0, "depth_of_the_N_under_the_highest_atom_Å": 0.0, "bonds_to_the_rest_Å": {"N–Cu": [1.82, 1.82, 1.83]}, "Bader_charges_e": {"the_kicked_N": -0.91, "mean_of_the_atoms_that_hold_it": {"Cu": 0.22}}}, "frozen_removal_energy": {"about": "The energy to take the kicked atoms far away with every atom frozen, theirs and the slab's, as single points on the r²SCAN structure. The slab and the free atoms are each neutral, and each the lowest that a few starting spins led to. The other methods start from r²SCAN's electronic states, and only rVV10 has long-range dispersion. Nothing relaxes, so it's more than a desorption energy.", "eV": {"r²SCAN": 3.53, "r²SCAN+rVV10": 3.65, "PBEsol": 4.36, "RPBE": 3.26}, "the_methods": "agree that it costs energy", "spread_eV": 1.09, "spread_%_of_r²SCAN's": 30.9, "moments_in_r²SCAN_μB": {"free N": 3, "the slab that is left": 0.0}}, "trials_in_r²SCAN": [{"kick_eV": 3.589, "outcome": "the N turned back", "after_fs": 177, "steps_calculated": 73, "highest_rise_Å": 2.24, "gained_by_changes_of_spin_state_eV": 0.01, "drift_of_the_total_energy_%_of_the_kick": 1.0}, {"kick_eV": 3.786, "outcome": "N leaves", "after_fs": 88, "steps_calculated": 42, "highest_rise_Å": 2.6, "kinetic_energy_along_the_normal_eV": 0.19, "binding_that_remains_eV": 0.06, "spare_eV": 0.08, "gained_by_changes_of_spin_state_eV": 0.01, "drift_of_the_total_energy_%_of_the_kick": 1.4}, {"kick_eV": 5.242, "outcome": "N leaves", "after_fs": 44, "steps_calculated": 34, "highest_rise_Å": 2.58, "drift_of_the_total_energy_%_of_the_kick": 0.1}], "the_slowest_flight_that_left": {"about": "In r²SCAN, after the kick of 3.786 eV. The rise, the kinetic energy and the pull are along the normal, for the centre of mass of the kicked atoms with any ligands that hung on them, less any that have broken away. Their moment is that within the PAW spheres, which hold only part of it.", "columns": ["fs", "rise_Å", "kinetic_energy_eV", "the_cell's_potential_energy_eV", "pull_back_eV_per_Å", "moment_μB"], "rows": [[7.93, 0.53, 2.48, 1.29, 3.57, 0.68], [18.96, 1.05, 1.08, 2.61, 1.78, 1.42], [34.93, 1.55, 0.51, 3.14, 0.61, 1.72], [54.58, 2.0, 0.3, 3.4, 0.27, 1.84], [82.65, 2.51, 0.2, 3.57, 0.1, 1.9]], "hardest_pull_eV_per_Å": 3.85, "at_a_rise_of_Å": 0.44, "as_N_comes_clear": {"angle_from_the_normal_deg": 3, "kinetic_energy_of_its_sideways_motion_eV": 0.0, "kinetic_energy_of_the_slab_eV": 0.08, "largest_move_of_an_atom_of_the_slab_Å": 0.19}}, "least_energy_of_a_particle_that_could_give_the_kick": {"about": "By the kinematics of one elastic head-on collision, from the r²SCAN threshold. They hold only for one direct hit from behind the atom, as by an electron that has crossed a thin foil, and aren't thresholds for a plasma's ions.", "an_ion_eV": {"He": 5.33, "Ne": 3.81, "Ar": 4.8, "Kr": 7.51, "Xe": 10.6}, "an_electron_keV": 23.0}, "tests_of_the_method": {"The frozen removal energy in r²SCAN on a shifted 4×4 mesh": {"eV": 3.54, "difference_eV": 0.01, "difference_%": 0.2}}, "structure": {"about": "In Å, with atoms counted from 0.", "cell": [[8.721, 0.0, 0.0], [-4.36, 7.553, 0.0], [0.0, 0.0, 23.2]], "symbols": ["Cu", "Cu", "Cu", "Cu", "Cu", "Cu", "Cu", "Cu", "Cu", "Cu", "Cu", "Cu", "Cu", "Cu", "Cu", "Cu", "Cu", "Cu", "Cu", "Cu", "Cu", "Cu", "Cu", "Cu", "Cu", "Cu", "Cu", "Cu", "Cu", "Cu", "Cu", "Cu", "Cu", "Cu", "Cu", "Cu", "Cu", "Cu", "Cu", "Cu", "Cu", "Cu", "Cu", "Cu", "Cu", "Cu", "Cu", "Cu", "Cu", "Cu", "Cu", "Cu", "Cu", "Cu", "Cu", "Cu", "Cu", "Cu", "Cu", "Cu", "N"], "positions": [[-1.454, 2.518, 2.0], [-1.454, 5.035, 2.0], [-3.634, 6.294, 2.0], [0.727, 1.259, 2.0], [0.727, 3.776, 2.0], [2.907, 0.0, 2.0], [2.907, 2.518, 2.0], [2.907, 5.035, 2.0], [0.727, 6.294, 2.0], [5.087, 1.259, 2.0], [5.087, 3.776, 2.0], [7.267, 0.0, 2.0], [-0.727, 1.259, 4.056], [-0.727, 3.776, 4.056], [-2.907, 5.035, 4.056], [1.454, 0.0, 4.056], [1.454, 2.518, 4.056], [-0.727, 6.294, 4.056], [3.634, 1.259, 4.056], [3.634, 3.776, 4.056], [1.454, 5.035, 4.056], [5.814, 0.0, 4.056], [5.814, 2.518, 4.056], [3.634, 6.294, 4.056], [-0.001, 0.0, 6.102], [-0.007, 2.518, 6.106], [-2.186, 3.769, 6.112], [-2.179, 6.296, 6.103], [2.183, 1.259, 6.111], [0.0, 5.034, 6.102], [4.359, 0.002, 6.111], [4.359, 2.514, 6.121], [2.184, 3.769, 6.114], [2.184, 6.288, 6.106], [6.533, 1.259, 6.114], [4.357, 5.027, 6.112], [-3.64, 6.286, 8.142], [0.73, 1.265, 8.155], [-1.462, 2.513, 8.201], [-1.457, 5.026, 8.142], [2.912, 0.009, 8.184], [0.73, 3.775, 8.16], [0.73, 6.299, 8.155], [5.083, 1.263, 8.209], [2.913, 2.516, 8.21], [2.908, 5.025, 8.202], [7.265, 0.003, 8.16], [5.082, 3.768, 8.206], [-2.899, 5.049, 10.208], [1.435, -0.017, 10.183], [-0.709, 1.254, 10.22], [-0.707, 3.777, 10.214], [-0.732, 6.269, 10.183], [1.436, 2.519, 10.224], [1.44, 5.048, 10.22], [5.824, -0.014, 10.224], [3.592, 1.187, 10.327], [3.591, 3.846, 10.344], [3.625, 6.311, 10.214], [5.896, 2.515, 10.343], [4.358, 2.512, 11.323]], "held_atoms": [0, 1, 2, 3, 4, 5, 6, 7, 8, 9, 10, 11, 12, 13, 14, 15, 16, 17, 18, 19, 20, 21, 22, 23], "kicked_atoms": [60], "direction_of_the_kick": [0, 0, 1], "moves_of_over_0.2_Å_by_the_end_of_the_trial_at_3.786_eV": {"N 60": [0.03, 0.05, 2.6]}}, "run_times": ["r²SCAN relaxation in VASP (61 atoms): 1,887 s on 32 vCPUs (AMD EPYC).", "single point in VASP (r²SCAN), 6 runs (60 to 61 atoms): 199 to 1,422 s each on 32 vCPUs (AMD EPYC, Intel Xeon).", "single points of a free atom or molecule in VASP, in several spin states (r²SCAN) (1 atoms): 18 s on 16 vCPUs (AMD EPYC).", "a leg of a r²SCAN trajectory in VASP, 8 runs (61 atoms): 966 to 4,945 s each on 32 vCPUs (AMD EPYC, Intel Xeon).", "single points in VASP (r²SCAN, r²SCAN+rVV10, PBEsol, RPBE), 2 runs (60 to 61 atoms): 376 to 505 s each on 32 vCPUs (AMD EPYC).", "single points of a free atom or molecule in VASP, in several spin states (r²SCAN, r²SCAN+rVV10, PBEsol, RPBE) (1 atoms): 28 s on 16 vCPUs (AMD EPYC).", "r²SCAN single point in VASP, with Bader's charges by critic2 (61 atoms): 496 s on 32 vCPUs (Intel Xeon)."]}